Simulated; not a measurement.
{"title": "Selective deposition: HfCp(NMe₂)₃ [(cyclopentadienyl)tris(dimethylamido)hafnium] on a layer of the inhibitor BuCCH [1-hexyne] on bare Cu(111)", "layer": {"each_molecule_binds_by": "BuCCH → C₆H₉* + ½ H₂", "molecules_in_the_full_cell": 9, "molecules_per_nm2": 6.1, "note": "The layer is taken as given here, whether or not it would form and last at a process's temperature."}, "notation": "A star marks what is bound to the surface, and an inhibitor's group is written as its formula in square brackets.", "series": [{"series": "Selective deposition: HfCp(NMe₂)₃ [(cyclopentadienyl)tris(dimethylamido)hafnium] on a layer of BuCCH [1-hexyne] on each surface", "what_changes": "the surface"}, {"series": "Selective deposition: each precursor on a layer of BuCCH [1-hexyne] on bare Cu(111)", "what_changes": "the precursor"}, {"series": "Selective deposition: HfCp(NMe₂)₃ [(cyclopentadienyl)tris(dimethylamido)hafnium] on a layer of each inhibitor on bare Cu(111)", "what_changes": "the inhibitor"}], "method": {"slab": "The slab was cut from the bulk crystal, with 4 atomic layers. The lowest 2 are held at the bulk's places. Its pattern was then repeated in a wider cell. Learned potentials proposed the layer's packing. For this record DFT relaxed all but the 54 held atoms of the slab's 243 (Cu₁₀₈C₅₄H₈₁), in a periodic cell of 13.08 by 13.08 Å at 120° (1.48 nm²) that is 35 Å high. Those atoms and that height are the full layer's.", "dft": "Plane-wave PAW DFT, with a cutoff of 510 eV (around which the plane waves fade out), a 2×2 mesh of k-points shifted from Γ by 0.5 and 0.5 of a step, Gaussian smearing of 0.2 eV and a dipole correction. Each gas is one molecule in a box, at the same cutoff. Structures were converged on r²SCAN+rVV10's own forces, to 0.05 eV/Å, or at worst 0.1, unless a doubt says otherwise, by our optimiser, in which a learned potential only chooses the next point. Each energy is then a single point with a search for lower electronic states, magnetic ones included. The values in optB88-vdW and rev-vdW-DF2 are such single points on r²SCAN+rVV10's structures, and not those methods' own minima or saddles.", "search": "The structures were proposed by the potential PET-MAD (PET-MAD-S 1.6, learned from r²SCAN without spin), with D3(BJ) added. For binding, the whole precursor was dropped on the layer from up to 40 starts, and the lowest were briefly annealed with the layer. A reaction's own start counts as bound too, unless the potential's way in to it has a hump that would hinder it. A lower start behind such a hump is noted, or listed as a reaction if it binds by over 1.8 eV. Each search's energies count from the lowest, in DFT, of a few forms of the layer alone, among them any lower one that it had itself made. These reactions were searched, unless a note says otherwise: the sort that is fastest on the clean face and up to two others, at the roomiest places that the layer leaves, and the likeliest of a few sorts of attack on the inhibitor. For each, the precursor was lowered into the layer from up to 40 starts, held with its bonds half made, and annealed. The lowest structures were climbed to saddles, or scanned along those bonds. Where the top was low, the precursor was also drawn back out by stages, to look for a higher point on its way in. DFT then converged the best path's top and its products, but didn't follow the path between them. A saddle has a negative curvature in DFT along the reacting bonds, and may have soft unstable motions besides. Where none was reached, the top is a structure that springs held, without the springs' energy, which can lie above or below the true saddle. Where the way in has a top too, the values are for the one whose free energy at 500 K is estimated to be higher, and each rate takes whichever is higher by its own method and temperature. A second learned potential also annealed some of the best structures, and its structure is used where DFT found that clearly lower. A lower pose or path, or another reaction altogether, may exist.", "states": "All of these are r²SCAN+rVV10's, unless a key names another method. An atom's number is its place in the cell, and a bonded neighbour is any atom within about 1.3 times the sum of the covalent radii, which at a saddle can be a mere contact. Energies count from the surface before the step, with any arriving gas far away. The dipole is the whole cell's, and is positive where its positive end is on top. The room above a site is the mean distance to the inhibitors' nearest heavy atom from points 1.5, 3 and 4.5 Å above it, each counted up to 6 Å.", "rates": "Rates are by transition-state theory, from each named method's energies on r²SCAN+rVV10's structures, with a value for each temperature. The spread is the range of the methods' logarithms. rev-vdW-DF2 and optB88-vdW are close kin, so their agreement shows little. Gases are ideal, with their translation, rigid rotation, symmetry number and spin. Estimated vibrations come from a rule of ours, which turns a gas's rigid motions into soft vibrations and is fitted to calculated ones, so their prefactors are only typical ones. On 919 calculated states, most of them outside that fit, it misses the free energy's thermal part by 12% on average (about 13-fold in a rate at 280 °C), and by far more with bulky ligands, so it's shifted to match a like calculated state where there is one. For a bulky precursor that is bonded or reacting on an insulator's layer, that shift instead comes from fits of ours to how tightly its structure is held, made on about 4,000 calculated states. With each face left out in turn, they miss those states' thermal part by 5% on average (about threefold in a rate at 250 °C). They're less sure in the most crowded states, and at a top that is no saddle. On a conductor's layer the same fits are used, and are less sure, since they were made on insulators. They're corrected there by half of their mean miss on the clean face, for that precursor or else for others. Every site is taken to cover 0.2 nm², to match the calculated one, to ignore its neighbours and to trap each molecule that strikes it while it's empty. Desorption follows from that by detailed balance. “At once” marks a constant over kT/h, about 10¹³ s⁻¹, where this theory fails and no spread is given. A reaction's rate is how fast an unreacted site is converted for good, if that were its only reaction. A product can fall back until its by-product leaves, or until a further step uses it up, which is assumed to take a second. Only the time that a site spends unreacted is counted, so a rate can exceed that step's. An H atom that splits off an arriving molecule on a metal is assumed not to return. The rate includes the wait for a molecule, so it can't exceed the collisions, and methods that all reach that limit may still differ on the barrier. Tunnelling, other conformers and a weakly bound molecule's free gliding are left out, so the spread isn't the whole error. These are single steps on an ideal face, and not rates of growth."}, "known_errors": ["This method's transition states missed our check against measurements: r²SCAN+rVV10 put 18 of 19, mostly of small molecules on silicon and metals, lower against the gas than experiments do, and was off by 0.38 eV on average (76% of their mean size, or 3.7 decades in a rate at 250 °C), and rev-vdW-DF2 by 0.30 eV (59%). A second check judged r²SCAN+rVV10's mean errors by pass marks that we fixed beforehand. Its measurements are mostly of small molecules, and its desorptions mostly of weakly bound ones, near 200 K. The 55 free-energy barriers to desorption from metals were 22% off, mostly too high, which passes, but is no better than guessing one value for all (rev-vdW-DF2 was 30% off, mostly too low, and misses). Without Au and Ag r²SCAN+rVV10's error is 32%, which would miss. The 31 on bare oxides and graphite were 18% off, which passes (rev-vdW-DF2 was 29% off, and misses). The 20 prefactors of desorption were 1.5 decades off, mostly too high, which only just passes, but is no better than guessing one value for all. The 16 free-energy barriers to a first reaction on metals were 26% off, mostly too low, which misses (rev-vdW-DF2 was 26% off, mostly too low, and misses). The 14 free-energy barriers to a layer's decomposition on metals were 51% off, mostly too high, which misses, and is no better than guessing one value for all (rev-vdW-DF2 was 50% off, and misses). The worst was four times too high, in a perfect layer that left its fragments no free site, and 3 more layers gave no value. The 10 chances that a precursor reacts at a collision were 4.2 decades off, too high in 8, which misses, and is no better than guessing one value for all (rev-vdW-DF2 was 4.0 decades off, too high in 8, and misses). About half of those references are our estimates from the dose that saturates a face, whereas the calculation is for its best site. The 12 chances that H₂ or CH₄ reacts at a collision with a metal were 1.6 decades off, too high in 12, which passes (rev-vdW-DF2 was 1.0 decades off, too high in 10, and passes). The 43 full layers' densities were 27% off, which misses. On metals the outcome was right for 42 of 43 molecules that react on heating, and 18 of 27 that leave whole, which misses. Another 5 of its slowest cases hadn't ended. No rate was checked for a precursor of Mo, Ru or Hf, on a native oxide, or for any precursor on a layer.", "The layer is one packing in a small periodic cell, on an ideal slab, and a missing molecule repeats in every cell. A real layer has a range of gaps, and boundaries and dirt, and can spread aside to make room. A co-reactant can also change it, as by hydrolysing a silane's remaining ligands. So these numbers don't say whether a real film grows. No barrier in a layer has been checked against a measurement.", "Forty cases on layers were searched again, from another seed and with twice the effort. In r²SCAN+rVV10, 76 bound states moved by 0.06 eV on average (5% of the binding), and three were lower by 0.2 to 0.9 eV. 126 reactions' tops moved by 0.15 eV (13% of their mean distance from the gas's level): 12 were lower by 0.2 to 1.3 eV, and 14 higher by 0.2 to 1.0. So the fastest rate at 250 °C moved over a hundredfold on 17 of 75 faces. Both searches share their potentials and their rules for sites, and can miss the same path.", "Outside the rates, energies are electronic ones, extrapolated to no smearing, with no zero-point, thermal or entropy terms and no spin–orbit coupling. They hold for this slab and coverage, and the slab's size wasn't varied for this case.", "These are calculated steps on ideal slabs, and no forecast of whether or where a film grows, even where the methods agree. A rule that we built on such steps called 22 of 50 published cases of selective deposition rightly (44%), where always saying “no selectivity” gets 25."], "on_the_full_layer": {"the_layer_alone": {"room_above_the_roomiest_site_Å": 1.5, "work_function_eV": 2.5, "dipole_e_Å": 2.0}, "binding": {"value": {"quantity": "adsorption energy of the whole precursor, which is negative where it binds", "eV": {"r²SCAN+rVV10": -0.48, "optB88-vdW": -0.66, "rev-vdW-DF2": -0.42}, "agreement": "The slab's 3 methods with dispersion agree on the sign, and span 0.24 eV, or 50% of r²SCAN+rVV10's value."}, "held_by": "no bond or hydrogen bond, going by distances", "shortest_distances_Å": {"its C to an inhibitor's H": 2.74}, "height_of_its_Hf_above_the_undisturbed_layer's_highest_heavy_atom_Å": 4.5, "bader_charge_of_the_bound_molecule_e": 0.01}, "reactions": [{"sort": "scission of one of its C–H bonds", "equation": "HfCp(NMe₂)₃ → C₁₁H₂₂HfN₃* + H*, by C–H scission"}, {"sort": "scission of its Hf–NMe₂ bond", "equation": "HfCp(NMe₂)₃ → Hf(C₅H₅)(NMe₂)₂* + NMe₂*"}], "not_searched": ["No attack on the inhibitor was searched, since none of the usual sorts suits it and this precursor.", "The clean face's reaction HfCp(NMe₂)₃ → Hf(NMe₂)₃* + C₅H₅* wasn't searched here."], "rates": {"celsius": [150, 250, 350], "gas_pressure_Pa": 10, "log10_collisions_with_a_site_per_second": [4.1, 4.1, 4.0], "the_whole_molecule": {"vibrations": "estimated", "entropy_of_adsorption_J_per_mol_K_at_250_C_and_1_bar": -215, "desorption": {"log10_rate_constant_per_second": {"r²SCAN+rVV10": ["at once", "at once", "at once"], "rev-vdW-DF2": ["at once", "at once", "at once"], "optB88-vdW": [12.6, "at once", "at once"]}}, "log10_share_of_sites_taken_if_it_did_not_react": {"r²SCAN+rVV10": [-10.5, -11.5, -12.1], "rev-vdW-DF2": [-11.3, -12.0, -12.5], "optB88-vdW": [-8.5, -9.8, -10.7], "spread": [2.8, 2.2, 1.8]}}, "reactions": [{"equation": "HfCp(NMe₂)₃ → C₁₁H₂₂HfN₃* + H*, by C–H scission"}, {"equation": "HfCp(NMe₂)₃ → Hf(C₅H₅)(NMe₂)₂* + NMe₂*"}]}}, "on_the_layer_with_one_molecule_missing": {"the_layer_alone": {"room_above_the_roomiest_site_Å": 3.1, "work_function_eV": 2.61, "dipole_e_Å": 1.92}, "binding": {"value": {"quantity": "adsorption energy of the whole precursor, which is negative where it binds", "eV": {"r²SCAN+rVV10": -0.66, "optB88-vdW": -0.94, "rev-vdW-DF2": -0.61}, "agreement": "The slab's 3 methods with dispersion agree on the sign, and span 0.33 eV, or 50% of r²SCAN+rVV10's value."}, "held_by": "no bond or hydrogen bond, going by distances", "shortest_distances_Å": {"its H to an inhibitor's H": 2.22}, "height_of_its_Hf_above_the_undisturbed_layer's_highest_heavy_atom_Å": 2.8, "bader_charge_of_the_bound_molecule_e": 0.01}, "reactions": [{"sort": "scission of one of its C–H bonds", "equation": "HfCp(NMe₂)₃ → C₁₁H₂₂HfN₃* + H*, by C–H scission"}, {"sort": "scission of its Hf–NMe₂ bond", "equation": "HfCp(NMe₂)₃ → Hf(C₅H₅)(NMe₂)₂* + NMe₂*"}], "not_searched": ["No attack on the inhibitor was searched, since none of the usual sorts suits it and this precursor.", "The clean face's reaction HfCp(NMe₂)₃ → Hf(NMe₂)₃* + C₅H₅* wasn't searched here."], "rates": {"celsius": [150, 250, 350], "gas_pressure_Pa": 10, "log10_collisions_with_a_site_per_second": [4.1, 4.1, 4.0], "the_whole_molecule": {"vibrations": "estimated", "entropy_of_adsorption_J_per_mol_K_at_250_C_and_1_bar": -215, "desorption": {"log10_rate_constant_per_second": {"r²SCAN+rVV10": [12.6, "at once", "at once"], "rev-vdW-DF2": ["at once", "at once", "at once"], "optB88-vdW": [9.2, 11.1, 12.4]}}, "log10_share_of_sites_taken_if_it_did_not_react": {"r²SCAN+rVV10": [-8.4, -9.8, -10.6], "rev-vdW-DF2": [-9.1, -10.3, -11.1], "optB88-vdW": [-5.1, -7.0, -8.3], "spread": [4.0, 3.3, 2.8]}}, "reactions": [{"equation": "HfCp(NMe₂)₃ → C₁₁H₂₂HfN₃* + H*, by C–H scission"}, {"equation": "HfCp(NMe₂)₃ → Hf(C₅H₅)(NMe₂)₂* + NMe₂*"}]}}, "run_times": ["annealing of the layer with the learned potential PET-MAD and D3(BJ), 2 runs (228 to 243 atoms): 704 to 2,536 s each on 16 vCPUs (AMD EPYC).", "search for the precursor's poses on the layer with the learned potential PET-MAD and D3(BJ) (281 atoms): 923 s on 32 vCPUs (Intel Xeon).", "search for the precursor's reaction in the layer with the learned potential PET-MAD and D3(BJ), 2 runs (281 atoms): 1,951 to 3,538 s each on 32 vCPUs (AMD EPYC).", "r²SCAN+rVV10 relaxation of a molecule in the DFT code, with the learned potential PET-MAD choosing the steps (38 atoms): 99 s on 16 vCPUs (AMD EPYC).", "r²SCAN+rVV10 single point of a molecule in the DFT code, with a search for lower electronic states (38 atoms): 65 s on 16 vCPUs (AMD EPYC).", "r²SCAN+rVV10 relaxation, with the learned potential PET-MAD choosing the steps, 2 runs (281 atoms): 261 to 296 s each on 32 vCPUs (AMD EPYC, Intel Xeon).", "anneals by molecular dynamics, and relaxations with a learned potential, and not DFT, 2 runs (266 to 281 atoms): 177 to 256 s each on one shared H100.", "r²SCAN+rVV10 single point, with a search for lower electronic states, 5 runs (243 to 281 atoms): 771 to 3,901 s each on 32 vCPUs (AMD EPYC, Intel Xeon).", "r²SCAN+rVV10 relaxation, with the learned potential PET-MAD choosing the steps, 5 runs (228 to 266 atoms): 243 to 1,019 s each on 16 vCPUs (AMD EPYC, Intel Xeon).", "r²SCAN+rVV10 held relaxation, with the learned potential PET-MAD choosing the steps, 2 runs (281 atoms): 482 to 574 s each on 32 vCPUs (Intel Xeon).", "rev-vdW-DF2 single point, with a search for lower electronic states, 6 runs (243 to 281 atoms): 587 to 2,409 s each on 32 vCPUs (Intel Xeon).", "optB88-vdW single point, with a search for lower electronic states, 6 runs (243 to 281 atoms): 607 to 1,456 s each on 32 vCPUs (AMD EPYC, Intel Xeon).", "rev-vdW-DF2 single point of a molecule in the DFT code, with a search for lower electronic states (38 atoms): 35 s on 16 vCPUs (AMD EPYC).", "optB88-vdW single point of a molecule in the DFT code, with a search for lower electronic states (38 atoms): 25 s on 16 vCPUs (AMD EPYC).", "search for the precursor's poses on the layer with the learned potential PET-MAD and D3(BJ) (266 atoms): 2,429 s on 16 vCPUs (AMD EPYC).", "search for the precursor's reaction in the layer with the learned potential PET-MAD and D3(BJ), 2 runs (266 atoms): 6,991 to 10,848 s each on 16 vCPUs (AMD EPYC).", "a run of the DFT code that needed more memory, 5 runs (266 atoms): 1,165 to 4,151 s each on 16 vCPUs (AMD EPYC, Intel Xeon).", "r²SCAN+rVV10 single point, with a search for lower electronic states, 3 runs (228 to 266 atoms): 4,456 to 6,764 s each on 16 vCPUs (Intel Xeon).", "r²SCAN+rVV10 held relaxation, with the learned potential PET-MAD choosing the steps, 2 runs (266 atoms): 454 to 456 s each on 16 vCPUs (AMD EPYC).", "rev-vdW-DF2 single point, with a search for lower electronic states, 2 runs (228 to 266 atoms): 1,078 to 2,688 s each on 16 vCPUs (AMD EPYC, Intel Xeon).", "optB88-vdW single point, with a search for lower electronic states, 2 runs (228 to 266 atoms): 2,051 to 4,077 s each on 16 vCPUs (Intel Xeon)."]}